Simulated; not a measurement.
{"formula": "Nb5WMn4", "space_group": "P4/mmm", "property": "orbital make-up of the electronic states", "method": {"name": "r²SCAN, with Löwdin's projections of the states", "program": "our DFT code", "known_error": "In our tests on 61 crystals, our DFT code and VASP agreed within 0.05 eV on a centre and 1 point on a share nine times in ten, but another choice of orbitals often changes a share by 10 to 60% of itself, and typically moves a centre by 0.1 eV, or by 0.3 for an early metal's d and 0.7 for a metal's p."}, "notes": ["Our DFT code projects the states on free atoms' orbitals, made orthogonal by Löwdin's method, and our own script averages over energy, so counts and shares are approximate.", "A shell's centre is the mean energy of the middle 80% of its filled states, over all its element's atoms, and its marks are the means around their 10% and 90% points. Its count includes its share of the bonds, so a formally empty shell has one too.", "Energies are from the Fermi level, and states are counted down to −12 eV, or −17 for Nb 4d and W 5d. A shell may have gaps between its marks, so its centre is a mean and needn't be a level. Weight in a distant band can pull a mark far out, and the centre too.", "Densities of states are of both spins, and are converged to about 5%, except beside narrow peaks and in dips. Those at the Fermi level are averaged over about 0.1 eV, so beside a steep edge they take in its tail.", "The rest of the states lies in shells that aren't named, such as most elements' outer s, or in no orbital, as between the atoms. Most metals' empty p shells aren't projected on, so their neighbours' counts and shares take in part of that weight.", "These states are calculated without spin–orbit coupling, which would split W 5d."], "structure": {"cell": {"a": 3.089, "c": 15.509}, "sites": [["Nb", "1a", 0, 0, 0], ["Nb", "2g", 0, 0, 0.1958], ["Nb", "2g", 0, 0, 0.3923], ["W", "1d", 0.5, 0.5, 0.5], ["Mn", "2h", 0.5, 0.5, 0.0978], ["Mn", "2h", 0.5, 0.5, 0.2932]], "relaxed_in": "r²SCAN", "starting_structure": "a calculated one from the Alexandria database"}, "values": {"filled_shells": {"Nb 4d": {"electrons_per_atom": 4.3, "centre_eV": -2.62, "lower_mark_eV": -4.3, "upper_mark_eV": -1.0}, "W 5d": {"electrons_per_atom": 5.0, "centre_eV": -2.31, "lower_mark_eV": -4.3, "upper_mark_eV": -0.5}, "Mn 3d": {"electrons_per_atom": 5.9, "centre_eV": -1.79, "lower_mark_eV": -3.4, "upper_mark_eV": -0.7}}, "states_at_the_fermi_level_per_eV_per_atom": 0.54, "mean_states_per_eV_per_atom_in_ranges_from_the_fermi_level": {"−1.5 to 0 eV": 1.23, "−0.3 to 0 eV": 0.59, "0 to 0.3 eV": 0.38, "0 to 1.5 eV": 1.09}, "shares_at_the_fermi_level_percent": {"Mn 3d": 39, "Nb 4d": 25, "W 5d": 23, "the rest": 13}, "states_at_the_fermi_level_per_eV_per_atom_of_its_element": {"Nb 4d": 0.27, "W 5d": 1.23, "Mn 3d": 0.52}}, "ground_state": {"method": "r²SCAN", "program": "our DFT code", "energy_above_hull_meV_per_atom": 92, "magnetic_order": "none"}, "notes_on_the_results": {"notes": ["Within 1.5 eV of the Fermi level the density of states, per eV and atom and averaged over about 0.1 eV, is highest (2.39) at +1.15 eV. Within 1.5 eV of the Fermi level it is lowest (0.32) at +0.20 eV."]}, "run_times": {"this_property": ["Our DFT code, r²SCAN single point with density of states (10 atoms, 432 k-points, 2,205-point k-mesh for the density of states): 21 s on 16 vCPUs (AMD EPYC)."]}}